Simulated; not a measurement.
{"formula": "NaCuNpCl6", "space_group": "P-31c", "property": "electric field gradients and quadrupole couplings", "method": {"name": "r²SCAN+U+rVV10 (U = 3 eV on Cu)", "program": "dft", "known_error": "In our tests on 74 crystals, none a known magnet or with a U, 83 quadrupole couplings lay typically 10% from the measured ones, but small ones can be far off, and in four salts with nearly degenerate d orbitals Fe's Mössbauer splittings were mostly 1.6 to 3 times too large."}, "notes": ["The gradients are for atoms at rest. Vzz is the tensor's principal value of largest size. A coupling is the size of eQVzz/h, for the isotope's tabulated quadrupole moment Q (Stone, IAEA, INDC(NDS)-0833, 2021).", "Spin–orbit coupling is left out, which can move the gradients at and beside Np. In our tests it moved some heavy elements' by next to nothing, and Bi's in Bi₂Se₃ by over half.", "The gradients are those of the magnetic state, whose order, uneven filling of the orbitals or slight distortion can give a site a gradient or an asymmetry that the structure's symmetry forbids. Where it makes a site's atoms differ, the largest is given. An NQR line leaves out the hyperfine field of that order, which would split it.", "The remaining notes are on the crystal's structure and ground state.", "A partly filled 5f shell has several states in r²SCAN, and a calculation can end in one that is up to 0.1 eV per atom above the lowest, with another gap and another ranking of the magnetic orders.", "The ground state's moments on neptunium are the spins alone, without the orbital moments that spin–orbit coupling brings. The real moments on neptunium, and their order, may be quite different, or they may vanish.", "r²SCAN puts the filled 5f levels of neptunium too high and the empty ones too low, so the real gap may be much wider than r²SCAN's, as it was by 1.5 to 2 eV in our tests of three dioxides.", "r²SCAN+U+rVV10 can choose the wrong magnetic order, or give one to a crystal that really has none."], "caution": "The crystal's structure or ground state is in some doubt; see the notes after the results.", "structure": {"cell": {"a": 6.452, "c": 12.373}, "sites": [["Na", "2b", 0, 0, 0], ["Cu", "2c", "1/3", "2/3", 0.25], ["Np", "2d", "2/3", "1/3", 0.25], ["Cl", "12i", 0.0091, 0.3531, 0.1295]], "relaxed_in": "r²SCAN+U+rVV10 (U = 3 eV on Cu)", "starting_structure": "a calculated one from the Alexandria database"}, "values": {"sites": {"Na": {"Vzz_1e21_V_per_m2": -0.097, "asymmetry": 0.0, "isotope": "23Na", "quadrupole_coupling_size_MHz": 0.244, "highest_NQR_line_MHz": 0.122}, "Cu": {"Vzz_1e21_V_per_m2": 0.22, "asymmetry": 0.0, "Vzz_axis": "along c", "isotope": "63Cu", "quadrupole_coupling_size_MHz": 1.19, "highest_NQR_line_MHz": 0.595}, "Np": {"Vzz_1e21_V_per_m2": null}, "Cl": {"Vzz_1e21_V_per_m2": -5.58, "asymmetry": 0.31, "isotope": "35Cl", "quadrupole_coupling_size_MHz": 11.0, "highest_NQR_line_MHz": 5.6}}}, "ground_state": {"method": "r²SCAN+U+rVV10", "program": "dft", "energy_above_hull_meV_per_atom": 16, "magnetic_order": "ferromagnetic", "kind_of_order_is_decided_in_this_method": false}, "notes_on_the_results": {"notes": ["In 10²¹ V/m², Vzz comes out as −0.22 (asymmetry 0.00) at Np. That isn't given as a value, since the f shell may be partly filled, and this calculation can't be relied on for which of its orbitals are filled.", "By Löwdin's projections, Cu's d orbitals hold 9.91 electrons, and dxy + dx²−y² − (dxz + dyz)/2 − dz² is +0.01, with z along the axis of Vzz. These counts move charge from anions to cations, so they compare only between sites with like neighbours, and to about 0.03 electron. A positive imbalance makes Vzz more positive, but uneven p orbitals, which aren't counted, often outweigh it.", "The remaining notes are on the crystal's structure and ground state.", "The magnetic order is undecided, since the lowest states are too close to rank with confidence."]}, "run_times": {"this_property": ["r²SCAN+U+rVV10 single point with electric field gradients (18 atoms, 108 k-points, spin-polarised): 44 s on 16 vCPUs (Intel Xeon).", "r²SCAN+U+rVV10 single point (18 atoms, 108 k-points, spin-polarised): 53 s on 16 vCPUs (Intel Xeon).", "Together these used 26 vCPU-minutes."]}}